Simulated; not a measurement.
{"formula": "IrInSb", "space_group": "F-43m", "property": "plasma frequency and Fermi velocity", "method": {"name": "r²SCAN", "program": "The DFT code and BoltzTraP2 26.3.1", "known_error": "In our tests on 28 metals, its plasma frequencies missed the measured ones by 13% in the median and were mostly too high, most of all in the magnets Fe and FeSn, at 1.7 and 2.6 times the measured."}, "notes": ["BoltzTraP2 interpolated the bands from 120 irreducible k-points. The sums over the Fermi surface are at 300 K, without spin–orbit coupling. The plasma frequency is Drude's, unscreened. All electrons are taken to have one mean free path λ, which isn't calculated. Correlations that make electrons heavier are left out."], "structure": {"cell": {"a": 6.37}, "sites": [["Ir", "4a", 0, 0, 0], ["In", "4c", 0.25, 0.25, 0.25], ["Sb", "4d", 0.75, 0.75, 0.75]], "relaxed_in": "r²SCAN", "starting_structure": "a calculated one from the Alexandria database"}, "values": {"plasma_frequency_eV": 5.66, "rms_fermi_velocity_1e5_m_per_s": 7.89, "resistivity_times_mean_free_path_1e-16_ohm_m2": 12.4}, "ground_state": {"method": "r²SCAN", "program": "dft", "energy_above_hull_meV_per_atom": 84, "magnetic_order": "none"}, "notes_on_the_results": {"notes": ["On their own k-mesh, these sums have 0.42 states per eV and atom at the Fermi level."]}, "run_times": {"this_property": ["r²SCAN single point with band energies, 3 runs (3 atoms, 9×9×9 k-mesh): from 5 s (bands at 47 k-points) to 26 s (bands at 320 k-points) on 4 vCPUs (Intel Xeon), summing to 38 s.", "BoltzTraP2, band interpolation and Boltzmann transport, 2 runs (3 atoms, 3 bands): 9 s (47 irreducible k-points) and 9 s (120 irreducible k-points) on 4 vCPUs (AMD EPYC).", "Together these used 3.7 vCPU-minutes."]}}